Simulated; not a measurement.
{"formula": "KVF4", "space_group": "Pna2_1", "property": "altermagnetism and spin splitting", "method": {"name": "r²SCAN+U (U = 1 eV on V)", "program": "dft", "known_error": "Its classing of a given order agreed with a second analysis for all 137 antiferromagnets in our tests, and r²SCAN overstated the largest splitting by 40% in the one metal that we set against photoemission (Yang et al., arXiv:2405.12575)."}, "notes": ["These values belong to the calculated collinear order, which may well not be the real one, and another order would have others.", "The remaining notes are on the crystal's structure and ground state.", "In our tests on five chlorides and bromides, the gap in r²SCAN with a U was up to 1.5 eV too narrow. We have tested no fluoride, whose gap may be several eV too narrow.", "r²SCAN+U can choose the wrong magnetic order, or give one to a crystal that really has none.", "With a U, an order of the d orbitals can distort a crystal far more than it really does."], "caution": "Some of these results are doubtful; see the notes after them.", "structure": {"cell": {"a": 12.224, "b": 7.774, "c": 7.598}, "sites": [["K", "4a", 0.0123, 0.1237, 0], ["K", "4a", 0.0285, 0.625, 0.0012], ["V", "4a", 0.2478, 0.3741, 0.2515], ["V", "4a", 0.2478, 0.3742, 0.7499], ["F", "4a", 0.0961, 0.3633, 0.2057], ["F", "4a", 0.0964, 0.3643, 0.7986], ["F", "4a", 0.1008, 0.8858, 0.7988], ["F", "4a", 0.1015, 0.8851, 0.1995], ["F", "4a", 0.2111, 0.4181, 0.5058], ["F", "4a", 0.2172, 0.8303, 0.4954], ["F", "4a", 0.2456, 0.6189, 0.2022], ["F", "4a", 0.2458, 0.6292, 0.7994]], "relaxed_in": "r²SCAN+U (U = 1 eV on V)", "starting_structure": "a calculated one from the Materials Project"}, "values": {"is_altermagnet": true, "largest_spin_moment_within_a_sphere_μB": 1.5, "wave_type": "d", "mean_splitting_in_the_top_1_eV_of_filled_states_eV": 0.001, "mean_splitting_in_the_bottom_1_eV_of_empty_states_eV": 0.0, "largest_splitting_in_those_filled_states_eV": 0.006, "is_clearly_below_other_sorts_of_order": false, "best_other_order_less_best_altermagnet_meV_per_magnetic_atom": 0.0}, "ground_state": {"method": "r²SCAN+U", "program": "dft", "energy_above_hull_meV_per_atom": 0, "magnetic_order": "antiferromagnetic", "kind_of_order_is_decided_in_this_method": false}, "notes_on_the_results": {"notes": ["In the calculated order, spins are opposed in all of the V1–V2 pairs at 3.79 Å and in all at 3.81 Å. An element's sites are numbered as they come in the structure. The real crystal's pattern can be another.", "It is an altermagnet, of d-wave type. No translation or inversion takes one spin's atoms to the other's, but a twofold screw rotation does. So the two spins' bands are split, with a sign that changes across two surfaces through Γ. Of the orders that were searched, the best that isn't an altermagnet lies within 0.5 meV per V of it, which is too close to rank. That compares the best order of each sort on the structure and k-points of the search's rougher runs, and so leaves out what each gains by relaxing. An order that alternates from cell to cell is no altermagnet. For each of the 7 distinct ways to double the cell, the one that is most like this order was also run, with no atom moved from this order's own relaxed structure. The lowest of those, which alternates across the (100) planes, lies within 0.5 meV per V of it, which is too close to rank. The energy that is given for the best other order counts the lowest of the doubled cells too.", "The splittings leave out spin–orbit coupling, and are between each band and the same band of the other spin at its k-point. A mean splitting is over a mesh of 251 k-points that is skewed to keep off the planes where symmetry allows no splitting. The largest splitting found in the top 1 eV of the filled states is 0.006 eV, between −0.27 and −0.27 eV from the valence top, at a point near k = (0.14, 0.47, 0.24). Bands are paired in order of energy, which understates a splitting where they cross. Here k is in the reciprocal axes of the conventional cell.", "Its class and wave type belong to the distorted crystal, and can be others in space group Pnma, with which the relaxation began.", "The remaining notes are on the crystal's structure and ground state.", "The crystal's structure is within 0.1 Å of space group Pnma.", "The crystal's relaxation began in space group Pnma with 48 atoms in the primitive cell, and didn't keep that symmetry.", "The magnetic order is undecided, since the lowest states are too close to rank with confidence."]}, "run_times": {"this_property": ["r²SCAN+U single point with band energies (48 atoms, 75 k-points, bands at 125 k-points, spin-polarised): 3.9 min on 16 vCPUs (AMD EPYC).", "r²SCAN+U single point, 8 runs (spin-polarised): from 61 s (48 atoms, 32 k-points) to 3.6 min (96 atoms, 16 k-points) on 16 vCPUs (AMD EPYC), summing to 16 min.", "Together these used 5.4 vCPU-hours."]}}